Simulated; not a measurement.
{"formula": "Sm3AuO6", "space_group": "P-1", "property": "Mössbauer parameters", "of": {"nucleus": "197Au"}, "method": {"name": "r²SCAN", "program": "our DFT code", "known_error": "Those of linear gold(I) were 11 to 38% too small, and those of square-planar gold(III) up to 1.9 mm/s off, most of all where the measured one is near zero."}, "notes": ["Spin–orbit coupling is left out, which can move the gradients at and beside Au. In our tests it moved some heavy elements' by next to nothing, and Bi's in Bi₂Se₃ by over half.", "The remaining notes are on the crystal's structure and ground state.", "Sm is calculated as trivalent, with its 4f electrons held in the core, so their moment and levels are left out. Its PAW file is pslibrary's, regenerated with an added f projector that was set by agreement with VASP.", "Sm's empty 4f level may really lie below the conduction band, and narrow the gap.", "The gap in r²SCAN is usually too narrow, unless a real 4f level lies inside it.", "The ground state's values with spin–orbit coupling are our DFT code's without it, plus the changes that VASP finds in r²SCAN, since our DFT code can't add it with our PAW files that hold 4f electrons in the core."], "values": {"sites": {"Au": {"isomer_shift_mm_per_s": null, "quadrupole_splitting_mm_per_s": 1.55, "Vzz_1e21_V_per_m2": 14.1, "asymmetry": 0.47, "Vzz_axis": "at 84° to its shortest bond (to O)"}}}, "structure": {"cell": {"a": 3.727, "b": 5.629, "c": 7.073, "alpha": 90.74, "beta": 103.02, "gamma": 91.11}, "sites": [["Sm", "1a", 0, 0, 0], ["Sm", "2i", 0.3896, 0.471, 0.7335], ["Au", "1b", 0, 0, 0.5], ["O", "2i", 0.1293, 0.7923, 0.2954], ["O", "2i", 0.1555, 0.3003, 0.3835], ["O", "2i", 0.4834, 0.7443, 0.9792]], "relaxed_in": "r²SCAN", "starting_structure": "a measured one from the Crystallography Open Database"}, "ground_state": {"method": "r²SCAN", "program": "our DFT code", "energy_above_hull_meV_per_atom": 0, "magnetic_order_without_4f_moments": "none"}, "notes_on_the_results": {"notes": ["The parameters are for atoms at rest. Velocities are for the γ ray of 77.3 keV. The splitting has the sign of eQVzz, for the ground level's tabulated quadrupole moment Q of +547 mb (Stone, IAEA, INDC(NDS)-0833, 2021).", "At Au the isomer shift comes out as +1.42 mm/s.", "By Löwdin's projections in our DFT code, Au's d orbitals hold 9.01 electrons, and dxy + dx²−y² − (dxz + dyz)/2 − dz² is −0.66, with z along the axis of Vzz. These counts move charge from anions to cations, so they compare only between sites with like neighbours, and to about 0.03 electron. A positive imbalance makes Vzz more positive, but uneven p orbitals, which aren't counted, often outweigh it.", "The isomer shift is against a source in Pt, from the density at the nucleus by a straight line that is fitted to the measured shifts of 12 sites. It misses those by nearly a fifth of their range, so the shift isn't given as a value. Any hyperfine field from the 4f moments of Sm is left out."]}, "run_times": {"this_property": ["Our DFT code, r²SCAN single point with electric field gradients (10 atoms, 288 k-points): 46 s on 4 vCPUs (Intel Xeon).", "Our DFT code, r²SCAN single point (10 atoms, 288 k-points): 12 s on 16 vCPUs (AMD EPYC).", "Together these used 6.3 vCPU-minutes."]}}